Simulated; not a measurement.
{"formula": "SrZn4Si2", "space_group": "Cmmm", "property": "optical response and colour of a metal", "method": {"name": "r²SCAN", "program": "dft", "known_error": "In our tests on 21 metals, its reflectance near 633 nm missed the measured one by 4 percentage points in the median, but by 19 to 28 in copper, TiN and AuAl₂, and in an earlier test by 38 in VN."}, "notes": ["The spectrum is that of independent particles, without local fields or spin–orbit coupling. The free electrons' damping isn't calculated, but taken as 0.1 eV. The transitions between bands are smeared by 0.1 eV, and their lifetimes, which would smooth peaks and dips, are left out.", "A reflectance is a flat surface's at normal incidence, and the colour is that of its mirror reflection in daylight. They and ε are means over polarisations. The film is free-standing and has that mean ε, and the sunlight is AM1.5G. The sphere is far smaller than the wavelength, and a value for a range is a mean over photon energy.", "The lowest plasmon is taken as the first energy at which ε₁ rises through zero with an ε₂ under 2, or under 5 if that zero is sharp. The strongest peak of energy loss can lie far higher. Over 8 eV ε₁ often grazes zero, so the plasmon can be many eV wide, and another zero could have counted. Its energy hasn't been tested against measurement."], "structure": {"cell": {"a": 4.171, "b": 14.288, "c": 4.15}, "sites": [["Sr", "2a", 0, 0, 0], ["Zn", "4i", 0, 0.3089, 0], ["Zn", "4j", 0, 0.1837, 0.5], ["Si", "4j", 0, 0.412, 0.5]], "relaxed_in": "r²SCAN", "starting_structure": "a calculated one from the Alexandria database"}, "values": {"unscreened_plasma_energy_of_free_electrons_eV": 5.43, "least_unscreened_plasma_energy_over_polarisations_eV": 4.79, "polarisation_of_plasmon_and_onset": "along b", "lowest_plasmon_eV": 13.22, "interband_onset_eV": null, "reflectance_percent": {"450 nm": 62, "550 nm": 61, "633 nm": 57, "650 nm": 56}, "permittivity_at_633_nm": {"ε1": 8.7, "ε2": 29}, "interband_ε2": {"0.5 eV": 16, "0.75 eV": 18, "1 eV": 18, "1.25 eV": 19, "1.5 eV": 21, "2 eV": 29, "3 eV": 23, "5 eV": 6.0}, "colour_CIELAB": {"L*": 82, "a*": -1, "b*": -2, "C*": 2}, "sunlight_absorbed_by_an_opaque_piece_percent": 41, "daylight_through_a_10_nm_film_percent": 14, "width_of_hyperbolic_range_eV": 0.0, "absorption_of_a_small_sphere_in_water_um2_per_um3": {"400 to 700 nm": 8.6, "700 to 1350 nm": 5.3}, "mean_interband_ε2_from_800_to_2500_nm": 19}, "ground_state": {"method": "r²SCAN", "program": "dft", "energy_above_hull_meV_per_atom": 90, "magnetic_order": "none"}, "notes_on_the_results": {"notes": ["The free electrons' plasma energy is 5.43 eV (5.6 along a, 5.8 along b and 4.8 along c). The plasmon is given for light polarised along b, where the crystal conducts best. That polarisation's ε₁ first rises through zero at 1.00 eV, but with an ε₂ of 33 that is too damped to count as a plasmon. The lowest zero that is sharp, or has little loss, is the plasmon at 13.22 eV.", "Up to 8 eV, the mean ε₂ of the transitions between bands has a local peak of 32 at 2.2 eV. For light polarised along b, the ε₂ of the transitions between bands is already over 1 at 0.3 eV, the lowest energy that is looked at, so no onset is given. A clear window, in which it stays under 1 just above the plasmon, is looked for only where the plasmon lies under 5 eV.", "At 633 nm, by axis, ε is 10 + 21i along a, −4.6 + 39i along b and 21 + 28i along c. Depending on the polarisation, it reflects 49% along a, 66% along b and 54% along c, a contrast of 16 points by the unrounded values.", "Between 0.5 and 5 eV, a small sphere of it in water absorbs with its most prominent peak at 1.18 eV, where its cross-section for each volume is 6.1 μm² per μm³ and ε is −2.9 + 14i for the polarisation that absorbs most. By 5 eV that cross-section has risen further, to 68. The sphere's plasmon needs ε₁ near −3.5 and a small ε₂.", "From 1.80 eV to 2.83 eV, ε₁ is negative for one polarisation and positive for another, and that is the widest of several such stretches. But to count as hyperbolic it has to be larger in size than ε₂ in both, and no such range is 0.05 eV wide. Within that stretch it comes nearest at 2.24 eV, where ε is 6.8 + 24i along a, −9.7 + 35i along b and 7.6 + 38i along c."]}, "run_times": {"this_property": ["r²SCAN single point with independent-particle optics (7 atoms, 512 k-points, 256-point k-mesh for the optics, 76 bands, k·p interpolation between the k-points): 60 s on 4 vCPUs (AMD EPYC)."]}}